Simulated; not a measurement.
{"formula": "Sr2CaO3", "space_group": "Fddd", "property": "lattice thermal conductivity", "of": {"temperature_K": 300}, "method": {"name": "the phonons' Boltzmann equation with three-phonon, four-phonon and isotope scattering, and wave-like tunnelling between branches, on forces from r²SCAN", "program": "The DFT code, phono3py 4.13 and FourPhonon 1.3, with our own scripts for the force constants", "known_error": "In our test of r²SCAN near 300 K on 44 crystals that are bonded in three dimensions, it lay typically 13% above single crystals' measured values and 50% above polycrystals', and one in ten was off by a factor of 2."}, "notes": ["Sr and Ca are ordered here on sites with like surroundings, over which a real sample may mix them at random. The conductivity is the ordered model's. Scattering by disorder is left out, so the disordered alloy's may be several times lower, above all where it mixes unlike masses.", "The conductivity is a mean over directions, for the perfect lattice as it is at 0 K, whether or not that survives to this temperature.", "The force constants were fitted to the forces in 58 randomly displaced supercells, with Born charges found by perturbation theory with r²SCAN.", "The strongest bonds set the cubic forces' share, which says little of a loosely held atom.", "The carriers' medians are weighted by the heat that each mode carries, and that of the free path needn't be the product of the other two. These medians follow whichever modes still carry the heat, so more scattering can raise them.", "Branches are counted from the lowest at each wavevector.", "The phonons' mesh has 300 wavevectors, and a listed mode's share of the heat is that of all its equivalent wavevectors together. The modes nearest Γ also stand for the longer waves that the mesh misses, so their shares, and those of the lowest frequencies, depend on the mesh.", "Tunnelling between branches is in the conductivity, and is left out of the shares of the heat and of the medians.", "The grains' walls are taken to scatter every phonon. The values by axis within one grain have the bulk crystal's tunnelling.", "This cell is nearly made up of copies of a smaller one, whose branches it folds together, so tunnelling's share isn't settled. In our test, on structures that a learned potential relaxed and with its forces, practically pure MgO, Si and AlN in cells of 16 to 64 atoms got 11 to 25% less conductivity than in their own cells, and up to 22% of it counted as tunnelling, against under 1%.", "An element's sites are numbered in the order in which the structure lists them.", "Wavevectors q are in the reciprocal axes of the conventional cell.", "The remaining notes are on the crystal's structure and ground state.", "The gap in r²SCAN is typically 20 to 30% too narrow, by our tests."], "values": {"conductivity_W_per_m_K": 6.2, "conductivity_by_axis_W_per_m_K": {"a": 6.3, "b": 6.7, "c": 5.7}, "isotopically_pure_conductivity_W_per_m_K": 6.2, "conductivity_in_100_nm_grains_W_per_m_K": 3.3, "conductivity_by_axis_within_one_100_nm_grain_W_per_m_K": {"a": 3.6, "b": 3.4, "c": 3.0}, "frequency_below_which_heat_is_carried_in_100_nm_grains_cm-1": {"50%": 77, "90%": 176}, "percent_of_heat_by_the_lowest_three_branches_in_100_nm_grains": 63, "lattice_thermal_diffusivity_mm2_per_s": 2.7, "isochoric_heat_capacity_MJ_per_m3_K": 2.28, "heat_carriers": {"median_free_path_nm": 79, "median_speed_km_per_s": 3.5, "median_lifetime_ps": 21, "percent_of_heat_capacity_that_carries_half_the_heat": 0.34}, "frequency_below_which_heat_is_carried_cm-1": {"50%": 51, "90%": 117}, "percent_of_heat_by_frequency_cm-1": {"0 to 20": 7, "20 to 40": 31, "40 to 60": 19, "60 to 80": 19, "80 to 100": 10, "100 to 120": 4, "120 to 140": 2, "140 to 160": 2, "160 to 180": 1, "over 180": 5}, "percent_of_heat_by_branch": {"1": 40, "2": 24, "3": 16, "4": 4, "5": 5, "6": 1, "7 to 72": 11}, "modes_that_carry_the_most_heat": [{"branch": 2, "at": "q = (0, 1/5, 0)", "equivalent_wavevectors": 2, "frequency_cm-1": 24, "speed_km_per_s": 3.6, "lifetime_ps": 250, "percent_of_heat": 6.7}, {"branch": 1, "at": "q = (0, 0, 1/3)", "equivalent_wavevectors": 2, "frequency_cm-1": 19, "speed_km_per_s": 3.6, "lifetime_ps": 350, "percent_of_heat": 6.6}, {"branch": 1, "at": "q = (1/5, 0, 1/3)", "equivalent_wavevectors": 4, "frequency_cm-1": 38, "speed_km_per_s": 3.5, "lifetime_ps": 100, "percent_of_heat": 5.9}, {"branch": 1, "at": "q = (0, 1/5, 0)", "equivalent_wavevectors": 2, "frequency_cm-1": 24, "speed_km_per_s": 3.5, "lifetime_ps": 230, "percent_of_heat": 5.9}, {"branch": 1, "at": "q = (1/5, 0, 0)", "equivalent_wavevectors": 2, "frequency_cm-1": 34, "speed_km_per_s": 3.6, "lifetime_ps": 120, "percent_of_heat": 4.9}, {"branch": 3, "at": "q = (0, 0, 1/3)", "equivalent_wavevectors": 2, "frequency_cm-1": 33, "speed_km_per_s": 6.2, "lifetime_ps": 40, "percent_of_heat": 2.2}, {"branch": 1, "at": "q = (1/5, 1/5, 1/3)", "equivalent_wavevectors": 8, "frequency_cm-1": 46, "speed_km_per_s": 3.5, "lifetime_ps": 24, "percent_of_heat": 2.2}, {"branch": 3, "at": "q = (1/5, 1/5, 0)", "equivalent_wavevectors": 4, "frequency_cm-1": 71, "speed_km_per_s": 6.0, "lifetime_ps": 14, "percent_of_heat": 2.2}], "heat_capacity_weighted_anharmonic_linewidth_percent_of_frequency": 2.8, "cubic_forces_at_classical_thermal_displacements_percent_of_harmonic": 15, "four_phonon_percent_of_heat_carrying_phonons_scattering": 6, "tunnelling_percent_of_conductivity": null}, "structure": {"origin_choice": 2, "cell": {"a": 7.134, "b": 10.085, "c": 21.387}, "sites": [["Sr", "16g", 0.125, 0.125, 0.041], ["Sr", "16g", 0.125, 0.125, 0.3761], ["Ca", "16g", 0.125, 0.125, 0.5419], ["O", "16e", 0.386, 0.125, 0.125], ["O", "32h", 0.1197, 0.3693, 0.7109]], "relaxed_in": "r²SCAN", "starting_structure": "a calculated one from the Alexandria database"}, "ground_state": {"method": "r²SCAN", "program": "dft", "energy_above_hull_meV_per_atom": 26, "magnetic_order": "none"}, "notes_on_the_results": {"notes": ["The conductivity would be 6% higher without four-phonon scattering, and 3% higher in the relaxation-time approximation.", "Our own correction for the longest sound waves, which phono3py's mesh samples poorly, gives 16% of the conductivity.", "Tunnelling isn't calculated again for the mean values without four-phonon scattering, with one isotope of each element and in grains, but is held at 0.59 W/(m K).", "By the fitted force constants, the lowest optical mode at Γ is 93 cm⁻¹, moving the atoms mostly along a, with 91% of its kinetic energy on Sr (82% on Sr2); and the lowest mode of the waves that double the cell, at the zone-boundary point q = (0, 0, 1), is 56 cm⁻¹, moving the atoms mostly along b, with 72% of its kinetic energy on Sr (37% on Sr1 and 35% on Sr2), 15% on O and 13% on Ca.", "A separate calculation of its harmonic spectrum, by frozen waves, found no imaginary mode at its own wavevectors."]}, "run_times": {"this_property": ["Drawing of randomly displaced supercells: 2 s on 4 vCPUs (Intel Xeon).", "r²SCAN single point, 56 runs: from 9 s (72 atoms, 4 k-points) to 45 s (120 atoms, 6 k-points) on 16 vCPUs (AMD EPYC), summing to 16 min.", "r²SCAN single point, 6 runs (72 atoms, 2 k-points): 15 to 18 s each on 4 vCPUs (AMD EPYC), summing to 97 s.", "r²SCAN DFPT permittivity and Born charges with their ground state (24 atoms, 32 k-points, further k-points of its own for the field's response): 22 s on 16 vCPUs (AMD EPYC).", "phono3py and FourPhonon, phonon Boltzmann transport with three-phonon scattering and randomly sampled four-phonon processes, after a fit of force constants to given forces (24 atoms, 300 three-phonon q-points): 4.8 min on 16 vCPUs (Intel Xeon).", "Together these used 5.8 vCPU-hours."]}}